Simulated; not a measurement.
{"title": "AsH₃(g) → AsH₂* + H*, at the two atoms of one dimer (bare Ge and bare Ge) on Si₀.₅Ge₀.₅(001)-2×1, strained to the lattice of Si (−2.0%)", "sort": "dissociative adsorption", "process": "epitaxy on Si₀.₅Ge₀.₅ from the vapour, or its doping, pretreatment or contamination", "equation": "AsH₃(g) → AsH₂* + H*", "surface": "Si₀.₅Ge₀.₅(001)-2×1, strained to the lattice of Si (−2.0%): rows of dimers, eight to a cell. It is clean. The site is the two atoms of one dimer (Ge and Ge), which are bare. In the equation, * marks a group on the surface.", "molecules": ["arsine"], "series": [{"series": "dissociative adsorption, as the crystal changes (reaction: AsH₃(g) → AsH₂* + H*; face: (001)-2×1; cover of the other sites: none; strain: that of growth on Si; at the two atoms of one dimer (bare Ge and bare Ge))", "what_changes": "the crystal", "here": "Si₀.₅Ge₀.₅"}, {"series": "dissociative adsorption, as the site's atoms change (reaction: AsH₃(g) → AsH₂* + H*; crystal: Si₀.₅Ge₀.₅; face: (001)-2×1; cover of the other sites: none; site: the two atoms of one dimer; strain: that of growth on Si)", "what_changes": "the site's atoms", "here": "at the two atoms of one dimer (bare Ge and bare Ge)"}, {"series": "dissociative adsorption, as the reaction changes (crystal: Si₀.₅Ge₀.₅; face: (001)-2×1; cover of the other sites: none; strain: that of growth on Si; at the two atoms of one dimer (bare Ge and bare Ge))", "what_changes": "the reaction", "here": "AsH₃(g) → AsH₂* + H*"}], "method": {"slab": "The slab has 7 atomic layers, and was built, before its strain, at the weighted mean of the r²SCAN+rVV10 lattice constants of Si and Ge. Its atoms are in one fixed random arrangement, apart from the site's, and other arrangements would give other values. Its lowest two layers are held, as is the underside's ending of H. The top's reconstruction and cover were chosen, and weren't tested against others. For this record DFT relaxed all but the 64 held atoms of the slab's 144 (Ge₅₇Si₅₅H₃₂), in a periodic cell of 15.37 by 15.37 Å at 90° (2.36 nm²) that is 25 Å high.", "dft": "Plane-wave PAW DFT in our DFT code, with a cutoff of 510 eV (around which the plane waves fade out), the single k-point (0.25, 0.25), Gaussian smearing of 0.02 eV and a dipole correction. Each gas is one molecule in a box, at the same cutoff. Structures were converged on r²SCAN+rVV10's own forces, to 0.03 eV/Å unless a doubt says otherwise, by our optimiser, in which a learned potential only chooses the next point. Each energy is then a single point with a search for lower electronic states, magnetic ones included. The values in HSE06-D3(BJ), rev-vdW-DF2 and RPBE are such single points on r²SCAN+rVV10's structures, and not those methods' own minima or saddles. RPBE has no dispersion term, so can put a state that dispersion binds, as it does a large adsorbed molecule, far too high.", "search": "Paths were searched with the potential PET-MAD (PET-MAD-S 1.6, learned from r²SCAN without spin), with D3(BJ) added. From 2 choices of reacting atoms it relaxed 242 poses with the bonds half made, tried to climb from 36 of them to saddles, and drove the bonds from 36 other starts, and found 40 paths, repeats included. Some of those tries were on this slab with its other bare atoms of group IV capped by H, since the potential can let them catch the fragments. A saddle from there was only a first guess on the bare slab. 5 of the lowest paths were then tried in DFT. The record gives one that runs downhill from the gas if there is one, and otherwise the lowest, preferring those without side reactions. Each saddle has a negative curvature in DFT, and was followed down on both sides. A lower path, or another reaction altogether, may exist. Any barrier between the gas and the path's start wasn't searched for in DFT.", "zero_point_terms": "They are harmonic, from the vibrations of 10 atoms at and around the reacting bonds, with all the others held. Each is for r²SCAN+rVV10's own states, and needn't suit a method whose value is between others.", "warnings": "The optimiser's points go through the program's interface for dynamics, which can warn of a trajectory's energy whenever the search jumps to an unrelated structure. A real change of electronic state at a given structure shows against its single point, and is then listed as a doubt."}, "known_errors": ["This sort of step missed our check against measurements. Against 3 measured activation energies of hydrides' and HCl's sticking on Si(001) and Ge(001), with zero-point terms added and the lowest of our mechanisms for each, r²SCAN+rVV10 was off by 0.33 eV on average (98% of their mean size), and too low in each. On the same structures the error was 0.26 eV (77%) in HSE06-D3(BJ), 0.21 eV (62%) in rev-vdW-DF2, 0.19 eV (57%) in RPBE. An apparent activation energy of sticking is only a rough measure of the saddle's energy from the gas.", "In 94 random steps of this kind, a second search with two to four times the tries found a path more than 0.1 eV lower, or one with no barrier, in 6, where barriers averaged 1.0 eV. Six slower ones hadn't ended, and neither search can find a mechanism that wasn't among its routes.", "On our structures, mostly of non-metals, VASP's single points repeated 133 of r²SCAN+rVV10's barriers to 0.008 eV on average (1% of their mean size), and 159 reaction energies to 0.012 eV (1%). A finer k-mesh moved such values by under 0.01 eV on average (under 1%), and by 0.17 eV at most.", "Energies are electronic ones, extrapolated to no smearing, with no zero-point, thermal or entropy terms and no spin–orbit coupling. They hold for this slab and coverage, and the slab's size wasn't varied for this case."], "reacting_bonds": {"site_and_mechanism": "AsH₂ goes to a surface Ge atom and H to the other", "bonds_to_form": ["As145–Ge12", "H146–Ge11"], "bonds_to_break": ["As145–H146"]}, "outcome": "One saddle was found on the path.", "values": [{"quantity": "barrier", "definition": "The energy of the saddle less that of the path's start.", "eV": {"r²SCAN+rVV10": 0.78, "HSE06-D3(BJ)": 0.91, "rev-vdW-DF2": 0.81, "RPBE": 0.79}, "agreement": "The slab's 3 methods with dispersion span 0.13 eV, or 17% of r²SCAN+rVV10's value.", "zero_point_term_to_add_eV": {"r²SCAN+rVV10": -0.09}}, {"quantity": "saddle's energy from the gas", "definition": "The energy of the saddle less that of the reactants apart. It's negative where the saddle lies below the gas's level.", "eV": {"r²SCAN+rVV10": -0.08, "HSE06-D3(BJ)": -0.13, "rev-vdW-DF2": 0.14, "RPBE": 0.57}, "agreement": "The slab's 3 methods with dispersion disagree on the sign, and span 0.27 eV. RPBE, without dispersion, has the opposite sign to r²SCAN+rVV10.", "zero_point_term_to_add_eV": {"r²SCAN+rVV10": -0.03}}, {"quantity": "reverse barrier", "definition": "The energy of the saddle less that of the path's end.", "eV": {"r²SCAN+rVV10": 1.67, "HSE06-D3(BJ)": 1.71, "rev-vdW-DF2": 1.53, "RPBE": 1.54}, "agreement": "The slab's 3 methods with dispersion span 0.18 eV, or 11% of r²SCAN+rVV10's value.", "zero_point_term_to_add_eV": {"r²SCAN+rVV10": -0.07}}, {"quantity": "adsorption energy", "definition": "The energy of the path's start less that of the reactants apart. It's negative where the gas binds. In that state Ge12–As145 formed already, though none of the step's bonds has parted. Only places near the reacting sites were searched.", "eV": {"r²SCAN+rVV10": -0.86, "HSE06-D3(BJ)": -1.04, "rev-vdW-DF2": -0.67, "RPBE": -0.22}, "agreement": "The slab's 3 methods with dispersion agree on the sign, and span 0.37 eV, or 43% of r²SCAN+rVV10's value. RPBE, without dispersion, has the same sign as r²SCAN+rVV10.", "zero_point_term_to_add_eV": {"r²SCAN+rVV10": 0.06}}, {"quantity": "reaction energy", "definition": "The energy of the path's end less that of the reactants apart. It's negative where the step releases energy. The product is the minimum in which this path ends, and may not be the lowest.", "eV": {"r²SCAN+rVV10": -1.75, "HSE06-D3(BJ)": -1.84, "rev-vdW-DF2": -1.39, "RPBE": -0.97}, "agreement": "The slab's 3 methods with dispersion agree on the sign, and span 0.45 eV, or 26% of r²SCAN+rVV10's value. RPBE, without dispersion, has the same sign as r²SCAN+rVV10.", "zero_point_term_to_add_eV": {"r²SCAN+rVV10": 0.05}}], "rate_constants": {"about": "log₁₀ of rates in s⁻¹ over one saddle at one site, by harmonic transition-state theory. Each takes its method's energies, and r²SCAN+rVV10's quantum vibrations of the atoms that the zero-point terms cover, with those under 50 cm⁻¹ raised to that. The spread is that of the methods with dispersion. It isn't the whole error, since tunnelling, other paths, anharmonic motion and the other atoms' entropy are left out. None is given where a barrier is too low for the theory, or from a molecule that the method binds by under 3kT. They haven't been checked against measurements, and aren't rates of growth or etching.", "tables": [{"of": "From the gas over the saddle. It's for a free site and an ideal gas at 1 Torr, and holds while adsorbed molecules mostly desorb again. None is given where they would mostly fill the site.", "rates": [{"celsius": 400, "log10_per_second": {"r²SCAN+rVV10": 2.6, "HSE06-D3(BJ)": 3.0, "rev-vdW-DF2": 1.0, "RPBE": -2.2}, "spread_in_decades": 2.0}, {"celsius": 600, "log10_per_second": {"r²SCAN+rVV10": 2.6, "HSE06-D3(BJ)": 2.9, "rev-vdW-DF2": 1.4, "RPBE": -1.1}, "spread_in_decades": 1.5}, {"celsius": 800, "log10_per_second": {"r²SCAN+rVV10": 2.7, "HSE06-D3(BJ)": 2.9, "rev-vdW-DF2": 1.7, "RPBE": -0.4}, "spread_in_decades": 1.2}, {"celsius": 1000, "log10_per_second": {"r²SCAN+rVV10": 2.7, "HSE06-D3(BJ)": 2.9, "rev-vdW-DF2": 1.9, "RPBE": 0.2}, "spread_in_decades": 1.0}]}, {"of": "From the path's start over the saddle. The molecule can desorb instead, so this doesn't rank gases by how readily they react.", "rates": [{"celsius": 400, "log10_per_second": {"r²SCAN+rVV10": 7.1, "HSE06-D3(BJ)": 6.2, "rev-vdW-DF2": 6.9, "RPBE": null}, "spread_in_decades": 0.9}, {"celsius": 600, "log10_per_second": {"r²SCAN+rVV10": 8.4, "HSE06-D3(BJ)": 7.6, "rev-vdW-DF2": 8.2, "RPBE": null}, "spread_in_decades": 0.8}, {"celsius": 800, "log10_per_second": {"r²SCAN+rVV10": 9.1, "HSE06-D3(BJ)": 8.5, "rev-vdW-DF2": 9.0, "RPBE": null}, "spread_in_decades": 0.6}, {"celsius": 1000, "log10_per_second": {"r²SCAN+rVV10": 9.7, "HSE06-D3(BJ)": 9.2, "rev-vdW-DF2": 9.6, "RPBE": null}, "spread_in_decades": 0.5}]}, {"of": "Backwards from the path's end over the saddle.", "rates": [{"celsius": 400, "log10_per_second": {"r²SCAN+rVV10": 0.9, "HSE06-D3(BJ)": 0.6, "rev-vdW-DF2": 1.9, "RPBE": 1.8}, "spread_in_decades": 1.3}, {"celsius": 600, "log10_per_second": {"r²SCAN+rVV10": 3.7, "HSE06-D3(BJ)": 3.4, "rev-vdW-DF2": 4.5, "RPBE": 4.4}, "spread_in_decades": 1.1}, {"celsius": 800, "log10_per_second": {"r²SCAN+rVV10": 5.4, "HSE06-D3(BJ)": 5.2, "rev-vdW-DF2": 6.1, "RPBE": 6.0}, "spread_in_decades": 0.9}, {"celsius": 1000, "log10_per_second": {"r²SCAN+rVV10": 6.6, "HSE06-D3(BJ)": 6.5, "rev-vdW-DF2": 7.2, "RPBE": 7.1}, "spread_in_decades": 0.7}]}]}, "notes": ["Some of this surface's bare mixed dimers have Si up, as a row's tilts were started alternating. ", "HSE06-D3(BJ)'s values are less sure, since the program warned of the surface before the step, the path's start, the saddle and the path's end (dispersion reference change)."], "states": {"about": "All of these are r²SCAN+rVV10's, unless a key names another method. An atom's number is its place in the cell, and a bonded neighbour is any atom within about 1.3 times the sum of the covalent radii, which at a saddle can be a mere contact. Energies count from the surface before the step, with any arriving gas far away. An imaginary wavenumber is from DFT's curvature along a direction that the optimiser's model gave, so its size is a lower limit. Stiff vibrations are the harmonic ones above 1300 cm⁻¹, of the atoms around the reacting bonds alone. Bader's charges are left out where their basins were doubtful, and on a slab with covalent bonds between like atoms, where their signs can mislead. Löwdin's are on another scale, and are too positive by the electrons that their orbitals miss, as their mean shows. A slab's gap and edges are those of the whole thin slab at its k-points, surface states and underside included, so they aren't the material's own. Those points omit Γ, so they can overstate even the slab's gap, and serve only to compare states. Where a molecule has no bound empty level, its LUMO is a state of its box. The dipole is the whole cell's, and is positive where its positive end is on top.", "in_order": [{"state": "the surface before the step", "is": "a minimum", "bonded_neighbours_Å": {"Ge11": "Si27 2.46, Ge23 2.50, Ge12 2.51", "Ge12": "Ge24 2.40, Ge28 2.41, Ge11 2.51"}, "loewdin_charges_e": {"Ge11": -0.11, "Ge12": 0.21, "mean of all atoms": 0.03}, "gap_eV": {"r²SCAN+rVV10": 0.77, "HSE06-D3(BJ)": 1.16}, "band_edges_from_the_vacuum_eV": {"r²SCAN+rVV10": {"highest_filled": -5.24, "lowest_empty": -4.47}, "HSE06-D3(BJ)": {"highest_filled": -5.38, "lowest_empty": -4.22}}, "dipole_e_Å": -0.21}, {"state": "the arriving gas", "is": "a molecule of AsH₃", "lengths_Å": {"As145–H146": 1.52}, "stiff_vibrations_per_cm": [2189, 2204, 2204], "bonded_neighbours_Å": {"As145": "H148 1.52, H147 1.52, H146 1.52", "H146": "As145 1.52"}, "loewdin_charges_e": {"As145": 0.09, "H146": 0.03, "mean of all atoms": 0.04}, "homo_lumo_gap_eV": {"r²SCAN+rVV10": 6.79, "HSE06-D3(BJ)": 6.85}}, {"state": "the path's start", "is": "a minimum", "energy_eV": -0.86, "lengths_Å": {"As145–Ge12": 2.52, "H146–Ge11": 4.55, "As145–H146": 1.5}, "stiff_vibrations_per_cm": [2042, 2250, 2271], "bonded_neighbours_Å": {"Ge11": "Si27 2.47, Ge23 2.51, Ge12 2.56", "Ge12": "Ge28 2.43, Ge24 2.43, Ge11 2.56, As145 2.52", "As145": "H148 1.50, H146 1.50, H147 1.52, Ge12 2.52", "H146": "As145 1.50"}, "loewdin_charges_e": {"Ge11": -0.14, "Ge12": 0.07, "As145": 0.41, "H146": 0.06, "mean of all atoms": 0.03}, "gap_eV": {"r²SCAN+rVV10": 0.74, "HSE06-D3(BJ)": 1.12}, "dipole_e_Å": 0.25}, {"state": "the saddle", "is": "a saddle", "energy_eV": -0.08, "lengths_Å": {"As145–Ge12": 2.47, "H146–Ge11": 2.0, "As145–H146": 1.7}, "angles_deg": {"H146–As145–Ge12": 83, "As145–H146–Ge11": 119}, "imaginary_wavenumber_per_cm": 862, "stiff_vibrations_per_cm": [2101, 2241], "bonded_neighbours_Å": {"Ge11": "Si27 2.42, Ge23 2.46, Ge12 2.53", "Ge12": "Ge24 2.41, Ge28 2.41, Ge11 2.53, As145 2.47", "As145": "H148 1.50, H147 1.52, H146 1.70, Ge12 2.47", "H146": "As145 1.70"}, "loewdin_charges_e": {"Ge11": -0.14, "Ge12": 0.05, "As145": 0.25, "H146": 0.06, "mean of all atoms": 0.03}, "gap_eV": {"r²SCAN+rVV10": 0.78, "HSE06-D3(BJ)": 1.16}, "dipole_e_Å": 0.13}, {"state": "the path's end", "is": "a minimum", "energy_eV": -1.75, "lengths_Å": {"As145–Ge12": 2.44, "H146–Ge11": 1.54, "As145–H146": 4.06}, "stiff_vibrations_per_cm": [2066, 2119, 2153], "bonded_neighbours_Å": {"Ge11": "H146 1.54, Si27 2.39, Ge23 2.43, Ge12 2.48", "Ge12": "Ge24 2.43, Ge28 2.43, Ge11 2.48, As145 2.44", "As145": "H148 1.52, H147 1.53, Ge12 2.44", "H146": "Ge11 1.54"}, "loewdin_charges_e": {"Ge11": 0.09, "Ge12": 0.08, "As145": 0.05, "H146": -0.01, "mean of all atoms": 0.03}, "gap_eV": {"r²SCAN+rVV10": 0.77, "HSE06-D3(BJ)": 1.16}, "dipole_e_Å": -0.17}]}, "structures": {"about": "Positions in Å of the reacting groups and the atoms that hold them, with the vacuum along +z. The slab is periodic in its plane, so two bonded atoms may be printed a cell apart. The minima and saddles are r²SCAN+rVV10's.", "the path's start": "Ge11 8.25 7.83 15.81; Ge12 10.72 7.73 15.13; Ge23 7.80 5.96 14.20; Ge24 11.46 5.65 14.12; Si27 7.85 9.54 14.08; Ge28 11.46 9.75 13.99; As145 12.14 7.82 17.21; H146 11.96 8.92 18.21; H147 13.63 7.89 16.94; H148 12.08 6.62 18.11", "the saddle": "Ge11 8.36 7.81 15.59; Ge12 10.85 7.74 15.13; Ge23 7.77 5.88 14.18; Ge24 11.49 5.63 14.15; Si27 7.84 9.60 14.05; Ge28 11.48 9.78 14.00; As145 10.85 7.95 17.59; H146 9.18 8.16 17.38; H147 11.92 8.55 18.49; H148 10.88 6.53 18.09", "the path's end": "Ge11 8.49 7.80 15.38; Ge12 10.97 7.74 15.35; Ge23 7.79 5.83 14.14; Ge24 11.46 5.69 14.15; Si27 7.84 9.65 14.01; Ge28 11.46 9.71 14.02; As145 11.82 7.97 17.63; H146 7.86 7.86 16.77; H147 13.25 7.98 17.11; H148 11.85 6.46 17.81"}, "run_times": ["relaxations with the learned potential PET-MAD and D3(BJ) (144 atoms): 55 s on 8 vCPUs (Intel Xeon).", "r²SCAN+rVV10 relaxation in our DFT code, with the learned potential PET-MAD choosing the steps, 6 runs (144 to 148 atoms): 92 to 236 s each on 16 vCPUs (AMD EPYC).", "r²SCAN+rVV10 single point in our DFT code, with a search for lower electronic states, 9 runs (144 to 148 atoms): 243 to 465 s each on 16 vCPUs (AMD EPYC, Intel Xeon).", "search for the step's paths with the learned potential PET-MAD and D3(BJ), 2 runs (148 to 162 atoms): 2,074 to 9,832 s each on 16 vCPUs (AMD EPYC).", "r²SCAN+rVV10 relaxation of a molecule in our DFT code, with the learned potential PET-MAD choosing the steps (4 atoms): 14 s on 8 vCPUs (AMD EPYC).", "r²SCAN+rVV10 single point of a molecule in our DFT code, with a search for lower electronic states (4 atoms): 15 s on 8 vCPUs (AMD EPYC).", "r²SCAN+rVV10 search for saddles and their ends in our DFT code, with the learned potential PET-MAD choosing the steps (148 atoms): 1,887 s on 16 vCPUs (AMD EPYC).", "rev-vdW-DF2 single point of a molecule in our DFT code, with a search for lower electronic states (4 atoms): 11 s on 8 vCPUs (AMD EPYC).", "RPBE single point of a molecule in our DFT code, with a search for lower electronic states (4 atoms): 7 s on 8 vCPUs (AMD EPYC).", "HSE06-D3(BJ) single point of a molecule in our DFT code, with a search for lower electronic states (4 atoms): 12 s on 8 vCPUs (AMD EPYC).", "rev-vdW-DF2 single point in our DFT code, with a search for lower electronic states (144 atoms): 165 s on 16 vCPUs (AMD EPYC).", "RPBE single point in our DFT code, with a search for lower electronic states (144 atoms): 131 s on 16 vCPUs (Intel Xeon).", "HSE06-D3(BJ) single point in our DFT code, with a search for lower electronic states (144 atoms): 28 s on one H200.", "rev-vdW-DF2 single points on 3 structures in our DFT code, with a search for lower electronic states (148 atoms): 431 s on 16 vCPUs (AMD EPYC).", "RPBE single points on 3 structures in our DFT code, with a search for lower electronic states (148 atoms): 405 s on 16 vCPUs (AMD EPYC).", "HSE06-D3(BJ) single points on 3 structures in our DFT code, with a search for lower electronic states (148 atoms): 86 s on one H200.", "r²SCAN+rVV10 force constants by finite differences in our DFT code, 4 runs (144 to 148 atoms): 728 to 1,684 s each on 16 vCPUs (AMD EPYC, Intel Xeon).", "r²SCAN+rVV10 force constants by finite differences in our DFT code (4 atoms): 38 s on 8 vCPUs (AMD EPYC)."]}